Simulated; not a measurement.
{"formula": "SiSe2", "space_group": "P2_1/c", "property": "point defect", "of": {"defect": "Se vacancy", "site": ["Se", "4e", 0.4929, 0.1918, 0.7288]}, "method": {"name": "HSE06 supercell at one k-point, with the atoms held where r²SCAN+rVV10 left them after a search in PBEsol, and corrected for its size", "program": "VASP 6.6.1, with our DFT code for the band gap and the permittivities, and pydefect 0.10.1 for the correction", "known_error": "Seven anion vacancies' levels were 0.5 eV from measured ones on average."}, "notes": ["Charges from +2 to −2 were calculated, in a supercell of 72 atoms whose images lie 9.6 Å apart. There, at one mean-value k-point, away from Γ, VASP relaxed 15 defect structures with PBEsol, and then, with r²SCAN+rVV10, the best at each charge that the defect held. A relaxation stops, often at its first step in the second functional, once it is predicted to gain under 4 meV more in the first or 8 meV in the second, and that gain is counted. One that runs out of steps may have up to 50 meV left. The size correction (after Kumagai and Oba) uses a static permittivity of 5.0 to 7.2 by axis. Of three sites it is on the one that is lowest at a charge of +2, by 0.40 and 0.45 eV in PBEsol. Its other charges were started only there, and on another site its levels may differ. Of the four sites that Se has, only three were calculated.", "The remaining notes are on the crystal's structure and ground state.", "The gap in r²SCAN+rVV10 is typically 20 to 30% too narrow, by our tests."], "caution": "Some of these results are doubtful; see the notes after them.", "structure": {"cell": {"a": 6.302, "b": 16.984, "c": 6.173, "beta": 100.23}, "sites": [["Si", "4e", 0.1231, 0.0644, 0.1221], ["Si", "4e", 0.3649, 0.1951, 0.3578], ["Se", "4e", 0.0084, 0.0488, 0.7524], ["Se", "4e", -0.0024, 0.6809, 0.2584], ["Se", "4e", 0.4929, 0.1918, 0.7288], ["Se", "4e", 0.4856, 0.0778, 0.2434]], "relaxed_in": "r²SCAN+rVV10", "starting_structure": "a calculated one from the Materials Cloud three-dimensional crystals database, as copied in the data set Massive Atomic Diversity"}, "values": {"host_band_gap_eV": 3.24, "stable_charges": [2, 0, -1, -2], "transition_levels": [{"charges": "+2/0", "above_valence_band_eV": 0.22, "below_conduction_band_eV": 3.02}, {"charges": "0/-1", "above_valence_band_eV": 2.82, "below_conduction_band_eV": 0.42}, {"charges": "-1/-2", "above_valence_band_eV": 3.1, "below_conduction_band_eV": 0.15}]}, "ground_state": {"method": "r²SCAN+rVV10", "program": "our DFT code", "energy_above_hull_meV_per_atom": 0, "magnetic_order": "none"}, "notes_on_the_results": {"notes": ["VASP then ran HSE06 on five of the defect's structures and on the perfect cell, with the atoms held. Those are the states that were stable in r²SCAN or might become so, and the hybrid hasn't tested any other charge. The valence-band top is the perfect cell's highest level, moved by r²SCAN's step from its k-point to the true top, and the gap of 3.2 eV is HSE06's by our DFT code.", "As the Fermi level rises through the gap, the defect's charge goes from +2 to 0, then −1, then −2. (+2/0) lies 0.22 eV above the valence-band top and 3.02 eV below the conduction-band bottom. It takes more than one electron at once (negative U), and there the charge +1 lies 1.05 eV higher. (0/−1) lies 2.82 eV above the valence-band top and 0.42 eV below the conduction-band bottom. (−1/−2) lies 3.10 eV above the valence-band top and 0.15 eV below the conduction-band bottom.", "Counting from the valence-band top, the study from r²SCAN+rVV10's energies, in the same gap, has (+2/0) at 0.22 eV; (0/−1) at 2.65 eV; (−1/−2) at 3.00 eV.", "At a charge of +2, its 2 nearest Si (at first 2.29 Å away) move about 0.75 Å outwards. At a charge of 0, its 2 nearest Si (at first 2.29 Å away) move about 0.3 Å inwards. At a charge of −1, with one unpaired electron and 74% of the atoms' spin on two Si and one Se, its 2 nearest Si (at first 2.29 Å away) move by 0.2 to 0.5 Å inwards. At a charge of −2, its 2 nearest Si (at first 2.29 Å away) move by up to 0.7 Å inwards.", "That near the valence-band top, and at so high a charge, (+2/0) may not lie in the gap at all, given the error of the correction for the cell's size. That near the conduction-band bottom, and at so high a charge, (−1/−2) may not lie in the gap at all, given the error of the correction for the cell's size.", "HSE06 often makes so wide a gap too narrow, by a few tenths of an eV or, in the widest, by over 2 eV, so levels may lie further from one edge or both than is given, and one just inside the true gap may be missed."]}, "run_times": {"this_property": ["Our DFT code, r²SCAN single point, 2 runs (24 atoms): 21 s (16 k-points) and 58 s (64 k-points) on 4 vCPUs (Intel Xeon 6975P-C).", "Our DFT code, r²SCAN single point with band energies, 4 runs (24 atoms): from 17 s (30 k-points, bands at 4 k-points) to 80 s (16 k-points, bands at 30 k-points) on 4 vCPUs, summing to 3.1 min.", "Our DFT code, HSE06 single point with band energies (24 atoms, 16 k-points, bands at 2 k-points): 3.0 min on 32 vCPUs (AMD EPYC).", "Our DFT code, r²SCAN DFPT Γ-point phonons, permittivity and Born charges with their ground state (24 atoms, 30 k-points, further k-points of its own for the field's response): 8 s on one H100 GPU.", "pydefect, finite-size charge corrections, 20 runs: 2 to 4 s each on 4 vCPUs, summing to 51 s.", "Its runs, timed or not, include those on the perfect crystal, and the semilocal search for the defect's structures."]}}